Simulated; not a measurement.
{"conductor": "Ru (hcp)", "boundary": "(10-11)[1-210] symmetric tilt boundary", "disorientation_deg": 58, "guest": "Zn", "series": ["The resistance that guests add to the (10-11)[1-210] symmetric tilt boundary of Ru (hcp)", "The resistance that Zn adds to conductors' grain boundaries"], "method": "Landauer transmission at zero bias between two semi-infinite perfect crystals, from plane-wave PAW DFT in our DFT code, in r²SCAN, PBEsol and LAK (the meta-GGA of Lebeda, Aschebrock and Kümmel), all on one structure. The junction's potential comes from a slab of 46 atoms, with about 15 Å or more of each crystal, k-points that span 38 Å or more, a Gaussian smearing of 0.1 eV and no search for lower electronic states. Each crystal's potential comes from a bulk run of its own. The plane waves fade out smoothly around 450 eV in r²SCAN, 360 eV in PBEsol and 570 eV in LAK. The conductance per area, G, is averaged over the electrons' energies at 300 K, with the atoms at rest, and is summed over 1,659 inequivalent k-points in r²SCAN, which the program refined. With G₁ and G₂ the perfect crystals' ballistic conductances, the specific resistance is 1/G − (1/G₁ + 1/G₂)/2, a formula that takes the arriving electrons' directions to be randomised. 1 fΩ m² is 10⁻¹⁵ Ω m². Those sizes and methods are of the cell with 7.6 guests per nm². The clean boundary has the same cutoffs, in its own repeat.", "structure_found_by": "The clean boundary is flat, ordered and at 0 K. 1,969 trials on interatomic potentials, ranked by the learned potential PET-MAD, proposed its forms. r²SCAN relaxed the best in a periodic bicrystal, whose boundaries are about 14 Å apart, and this is the lowest that ended soundly, or the simplest that ties with it. It was then set between two perfect crystals at r²SCAN's lattice, which were held at the offset of that bicrystal's grains, and r²SCAN relaxed the 19 Å between them again, in a slab with about 7 Å or more of each. At 1.52 guests per nm², a learned potential proposed the guest's sites, r²SCAN relaxed 4 of them, and the lowest sound one was taken. Each denser cell starts from that site in a smaller repeat, with no new search, so it needn't be the lowest form at its coverage, and whether it would form wasn't calculated. Every cell was relaxed as a bicrystal with guests at one of its two boundaries, whose grains could part and slide, and then between perfect crystals as the clean one was. The guests are an ordered array, and not a random one. The dilute guest had no moment over 0.1 μB, so no cell has spin.", "tests": "On 15 ordered grain boundaries in 11 conductors, 25 Å of each crystal in the slab changed the resistance by at most 0.5%. Relaxing a region about 10 Å thicker around each of those boundaries changed its resistance by at most 2%. As a second code, SIESTA with TBtrans repeated 200 of our smaller ordered boundaries in PBEsol, on the same structures and by the same formula. Of those, 95 had a guest, and 183 were drawn at random. It gave no result on 2 more. Our DFT code's whole resistance differed from SIESTA's by a median 1.3%, and by at most 20%. In seven null tests, in which the guest was the host's own atom in a shaken supercell, the resistance came within 1.5% of the clean boundary's, and our margin for a real change is twice that. Without the refined run, what the guests add in the main method moved by a median 0.2% of the clean boundary's resistance, and by at most 3%, in 51 cells of 19 cases. A null test at copper's coherent twin was then 3.6% off, so without that run the margin is 7% at a boundary that reflects under a tenth.", "lab_check": "We found no usable measurement of what a known amount of an impurity adds to a boundary's resistance. On elemental metals' clean boundaries this method missed its lab check, as in earlier studies, since real polycrystals resisted up to several times as much.", "the_dilute_site": {"about": "In r²SCAN, PBEsol and RPBE, on r²SCAN's structures, scaled to each method's lattice, at a fixed length and at 0 K. A negative energy favours the boundary over the guest's lowest site in the bulk. In 20 tests, twice the area moved such an energy by about 0.04 eV on average (3 to 6% of the mean size), and by 0.2 eV at most. The lab check above isn't of these energies.", "sort": "in place of Ru", "distance_from_the_boundary's_plane_A": 0.0}, "by_coverage": [{"guests_per_nm2": 1.52, "guests'_spacing_along_their_rows_and_between_those_A": [8.3, 7.9], "doubts": ["Some of these results are doubtful; see the notes after them."], "results": {"r²SCAN": {"specific_resistance_fOhm_m2": 0.462, "conductance_per_fOhm_m2": 0.928, "perfect_crystal's_ballistic_conductance_per_fOhm_m2": 1.62, "percent_of_channels_reflected": 42.9, "program's_estimate_of_the_k_sum's_error_in_the_conductance_percent": 0.8}, "PBEsol": {"specific_resistance_fOhm_m2": 0.462, "conductance_per_fOhm_m2": 0.9255, "perfect_crystal's_ballistic_conductance_per_fOhm_m2": 1.62, "percent_of_channels_reflected": 42.8, "program's_estimate_of_the_k_sum's_error_in_the_conductance_percent": 0.8}, "LAK": {"specific_resistance_fOhm_m2": 0.466, "conductance_per_fOhm_m2": 0.9259, "perfect_crystal's_ballistic_conductance_per_fOhm_m2": 1.63, "percent_of_channels_reflected": 43.1, "program's_estimate_of_the_k_sum's_error_in_the_conductance_percent": 0.9}}, "clean_boundary's_specific_resistance_fOhm_m2": {"r²SCAN": 0.284, "PBEsol": 0.284, "LAK": 0.288}, "added_resistance_fOhm_m2": {"r²SCAN": 0.178, "PBEsol": 0.179, "LAK": 0.178}, "added_as_percent_of_the_clean": {"r²SCAN": 62, "PBEsol": 63, "LAK": 62}, "agreement": "All 3 methods with a value have it raise the resistance, by 62% to 63%.", "in_r²SCAN": {"guest's_neighbours_within_1.25_times_its_shortest_bonds_A": {"Ru": [2.56, 2.56, 2.62, 2.62, 2.62, 2.62, 2.63, 2.66, 2.66, 2.7, 2.7]}, "widening_over_the_clean_boundary_A": -0.01, "grains'_slide_from_the_start_A": 0.0, "largest_change_in_a_distance_under_3.5_A_from_the_start_A": 0.01, "guest's_Bader_charge_e": 0.27}, "notes_on_the_results": {"doubts": ["In r²SCAN and PBEsol and LAK this cell or the clean one lacks the second, refined self-consistent run, so their difference is less sure."]}}, {"guests_per_nm2": 2.53, "guests'_spacing_along_their_rows_and_between_those_A": [6.3, 6.2], "doubts": ["Some of these results are doubtful; see the notes after them."], "results": {"r²SCAN": {"specific_resistance_fOhm_m2": 0.547, "conductance_per_fOhm_m2": 0.8601, "perfect_crystal's_ballistic_conductance_per_fOhm_m2": 1.62, "percent_of_channels_reflected": 47.0, "program's_estimate_of_the_k_sum's_error_in_the_conductance_percent": 0.8}, "PBEsol": {"specific_resistance_fOhm_m2": 0.549, "conductance_per_fOhm_m2": 0.8564, "perfect_crystal's_ballistic_conductance_per_fOhm_m2": 1.62, "percent_of_channels_reflected": 47.0, "program's_estimate_of_the_k_sum's_error_in_the_conductance_percent": 0.8}, "LAK": {"specific_resistance_fOhm_m2": 0.55, "conductance_per_fOhm_m2": 0.8587, "perfect_crystal's_ballistic_conductance_per_fOhm_m2": 1.63, "percent_of_channels_reflected": 47.3, "program's_estimate_of_the_k_sum's_error_in_the_conductance_percent": 0.7}}, "clean_boundary's_specific_resistance_fOhm_m2": {"r²SCAN": 0.284, "PBEsol": 0.284, "LAK": 0.288}, "added_resistance_fOhm_m2": {"r²SCAN": 0.262, "PBEsol": 0.265, "LAK": 0.262}, "added_as_percent_of_the_clean": {"r²SCAN": 92, "PBEsol": 94, "LAK": 91}, "agreement": "All 3 methods with a value have it raise the resistance, by 91% to 94%.", "in_r²SCAN": {"guest's_neighbours_within_1.25_times_its_shortest_bonds_A": {"Ru": [2.55, 2.55, 2.62, 2.62, 2.62, 2.62, 2.62, 2.66, 2.66, 2.7, 2.7]}, "widening_over_the_clean_boundary_A": -0.02, "grains'_slide_from_the_start_A": 0.0, "largest_change_in_a_distance_under_3.5_A_from_the_start_A": 0.09, "guest's_Bader_charge_e": 0.27}, "notes_on_the_results": {"doubts": ["In r²SCAN and PBEsol and LAK this cell or the clean one lacks the second, refined self-consistent run, so their difference is less sure."]}}, {"guests_per_nm2": 7.6, "guests'_spacing_along_their_rows_and_between_those_A": [2.7, 4.9], "doubts": ["Some of these results are doubtful; see the notes after them."], "results": {"r²SCAN": {"specific_resistance_fOhm_m2": 0.481, "conductance_per_fOhm_m2": 0.9116, "perfect_crystal's_ballistic_conductance_per_fOhm_m2": 1.62, "percent_of_channels_reflected": 43.8, "program's_estimate_of_the_k_sum's_error_in_the_conductance_percent": 0.7}, "PBEsol": {"specific_resistance_fOhm_m2": 0.48, "conductance_per_fOhm_m2": 0.9097, "perfect_crystal's_ballistic_conductance_per_fOhm_m2": 1.62, "percent_of_channels_reflected": 43.7, "program's_estimate_of_the_k_sum's_error_in_the_conductance_percent": 0.7}, "LAK": {"specific_resistance_fOhm_m2": 0.485, "conductance_per_fOhm_m2": 0.9092, "perfect_crystal's_ballistic_conductance_per_fOhm_m2": 1.63, "percent_of_channels_reflected": 44.1, "program's_estimate_of_the_k_sum's_error_in_the_conductance_percent": 0.7}}, "clean_boundary's_specific_resistance_fOhm_m2": {"r²SCAN": 0.284, "PBEsol": 0.284, "LAK": 0.288}, "added_resistance_fOhm_m2": {"r²SCAN": 0.196, "PBEsol": 0.197, "LAK": 0.197}, "added_as_percent_of_the_clean": {"r²SCAN": 69, "PBEsol": 69, "LAK": 68}, "agreement": "All 3 methods with a value have it raise the resistance, by 68% to 69%.", "in_r²SCAN": {"guest's_neighbours_within_1.25_times_its_shortest_bonds_A": {"Ru": [2.52, 2.52, 2.59, 2.6, 2.6, 2.6, 2.6, 2.64, 2.64], "Zn": [2.7, 2.7]}, "widening_over_the_clean_boundary_A": -0.09, "grains'_slide_from_the_start_A": 0.01, "largest_change_in_a_distance_under_3.5_A_from_the_start_A": 0.06, "guest's_Bader_charge_e": 0.25}, "notes_on_the_results": {"doubts": ["In r²SCAN and PBEsol and LAK this cell or the clean one lacks the second, refined self-consistent run, so their difference is less sure."]}}], "the_boundary": {"about": "In r²SCAN, for the clean boundary in the periodic bicrystal. A bond joins atoms within 3.24 Å. An atom is disturbed if its neighbours lie, as a root mean square, over a tenth of the shortest bond from their places in either grain.", "lattice_constants_A": [2.704, 2.704, 4.262], "energy_J_m2": 0.591, "excess_volume_A3_per_A2": 0.06, "repeat's_area_A2": 13.2, "the_boundary's_plane_is": "a mirror", "disturbed_atoms_per_nm2": 15.2, "net_bonds_missing_per_nm2": 0.0, "shortest_distances_A": {"bicrystal": {"Ru–Ru": 2.53}, "bulk": {"Ru–Ru": 2.64}}}, "structure_at_7.6_guests_per_nm2": {"guest's_place_among_the_atoms_between_counted_from_0": 9, "repeat_in_the_plane_A": [[2.7041, 0.0, 0.0], [-1.352, 4.8633, 0.0]], "lower_crystal": {"fills_the_heights_below_A": 5.163, "vectors_A": [[-2.7041, 0.0, 0.0], [-1.3521, -4.8633, 0.0], [1.352, 1.1277, 2.0524]], "atoms_A": [["Ru", 2.025, 0.745, 6.36], ["Ru", 3.377, -0.747, 8.07]]}, "atoms_between_A": [["Ru", 0.673, 2.993, 6.013], ["Ru", 2.026, 0.749, 6.363], ["Ru", -0.679, 4.121, 8.071], ["Ru", 0.674, 1.874, 8.405], ["Ru", 2.026, 0.393, 10.13], ["Ru", -0.678, 3.016, 10.473], ["Ru", 0.674, 1.526, 12.149], ["Ru", 0.674, 4.073, 12.493], ["Ru", -0.678, 2.646, 14.389], ["Zn", 0.674, 0.375, 14.389], ["Ru", 0.674, 4.073, 16.284], ["Ru", 0.674, 1.526, 16.629], ["Ru", -0.678, 3.016, 18.304], ["Ru", 2.026, 0.393, 18.648], ["Ru", 0.674, 1.874, 20.372], ["Ru", -0.678, 4.121, 20.706], ["Ru", 2.026, 0.749, 22.414], ["Ru", 0.674, 2.993, 22.764]], "upper_crystal": {"fills_the_heights_above_A": 23.615, "vectors_A": [[2.7041, 0.0, 0.0], [1.3521, 4.8633, 0.0], [-1.352, -1.1277, 2.0524]], "atoms_A": [["Ru", -0.678, 4.117, 20.707], ["Ru", -2.03, 5.609, 22.418]]}}, "run_times": ["r²SCAN relaxation between two leads, in our DFT code, 2 runs (30 atoms): 27 to 117 s each on 16 vCPUs (AMD EPYC, Intel Xeon Platinum 8488C).", "r²SCAN relaxation of a bicrystal and its third vector, in our DFT code, 2 runs (84 to 140 atoms): 130 to 492 s each on 32 vCPUs (Intel Xeon).", "r²SCAN relaxation of a bicrystal and its third vector, in our DFT code, 2 runs (84 to 140 atoms): 11 to 19 s each on one H200.", "r²SCAN relaxation between two leads, in our DFT code, 2 runs (90 to 150 atoms): 211 to 238 s each on 32 vCPUs (AMD EPYC, AMD EPYC 9755).", "r²SCAN transmission in our DFT code, 2 runs (138 to 230 atoms): 101 to 238 s each on one H100.", "PBEsol transmission in our DFT code, 2 runs (138 to 230 atoms): 104 to 229 s each on one H100.", "LAK transmission in our DFT code, 2 runs (138 to 230 atoms): 140 to 274 s each on one H100.", "r²SCAN transmission in our DFT code, 2 runs (46 atoms): 617 to 827 s each on 16 vCPUs (AMD EPYC, Intel Xeon).", "PBEsol transmission in our DFT code, 2 runs (46 atoms): 540 to 755 s each on 16 vCPUs (AMD EPYC, Intel Xeon).", "LAK transmission in our DFT code, 2 runs (46 atoms): 641 to 1,777 s each on 16 vCPUs (Intel Xeon).", "r²SCAN relaxation of a bicrystal and its third vector, in our DFT code, 2 runs (28 atoms): 25 to 45 s each on 16 vCPUs (AMD EPYC)."]}